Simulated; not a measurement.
{"material": "amorphous Zr₀.₇Mg₀.₃O₁.₇ on InGaAs₂", "family": "amorphous insulators on silicon, germanium and other cubic channels", "design": {"channel": "InGaAs2", "host": "Zr", "guest": "Mg", "share": 0.3, "nitrogen": 0}, "what": "one periodic stack of amorphous Zr₀.₇Mg₀.₃O₁.₇ and InGaAs₂(001), with two interfaces", "formula": "Ga24In24Mg16Zr37As40O102", "method": "A stack is periodic, with two abrupt interfaces on InGaAs₂(001), and has no native oxide, interlayer, hydrogen or fixed charge. Both of the channel's faces end in Ga and In. The insulator has just enough extra anions to take the electrons of the faces' cut bonds. The channel is an unstrained, ordered cell of eight atoms, and not a random alloy. The insulator was melted and quenched between the faces by the learned potential PET-MAD, with every mass set to 25 u, under restraints that keep the channel whole, its back bonds free of anions, the anions apart and the film unpolarised. Then r²SCAN relaxed it for up to about eight steps at one k-point, with the channel's inner planes held, and lined up the two sides by the potentials at their atoms. The insulator's edges are medians over 6 cells of the glass alone, which PET-MAD quenched and r²SCAN relaxed. They are from PBE0 with 1/ε∞ of exact exchange, in one snapshot of PET-MAD's zero-point and 300 K vibrations. The channel's edges are HSE06's at r²SCAN's lattice, with the valence edge raised as spin–orbit coupling raises r²SCAN's. The code is our DFT code, but for the channel's lattice and spin–orbit shift and the glass's ε∞, which are VASP's.", "check_against_measurements": {"summary": "This method failed its check, against internal photoemission from one group on 12 channels and photoemission from seven groups on silicon. Between channels, a change in the insulator's conduction edge over the channel's valence edge was 0.68 eV off (root mean square), where 0.5 was allowed and predicting no change gives 0.70. A change of insulator was 0.69 eV off for electrons, against 0.64, and 0.87 for holes, against 0.92. Without silica, both were about twice as far off as predicting no change. Against internal photoemission, the conduction edges of insulators other than silica lay 0.5 eV too low on silicon, on average, and 0.5 eV too high on germanium. Barriers for holes were 0.7 eV too high on average, and Al₂O₃'s and HfO₂'s on silicon 0.9 to 2.3 eV too high. Nine of the alloy channels weren't compared, SiGe among them. The channel's gap, which the barrier for electrons subtracts, is unchecked, as are the density, the permittivity and the bonds.", "properties": {}}, "caveats": ["The potential feels no long-range field, and it sets where the ions near the interface end up, and so the interface's dipole. Melting eight pairs again in r²SCAN moved their mean barriers by up to 0.7 eV, and the standard errors leave that out.", "A stack has a gap if r²SCAN gives it over 0.3 eV at its one k-point. The others are averaged in, and the mean is unsound if they are the majority.", "By our own rule, a cell is partly crystallised if its cations' strongest Bragg peak is over half a perfect crystal's. Glassy ones have 0.15 to 0.4 of it, and some lie between.", "The hybrid's gaps of these glasses can miss those of real films by about 2 eV either way. Silica's is 9.9 eV against a measured 8.9 (Afanas'ev and Stesmans, 2000)."], "this_stack": {"electron_barrier_ev": 2.597, "hole_barrier_ev": 2.603, "r2scan_gap_at_one_k_point_ev": 1.423}, "mean_of_all_stacks": {"electron_barrier_ev": 2.48, "hole_barrier_ev": 2.719, "percent_with_a_gap": 100.0}, "partly_crystallised": false, "strongest_bragg_peak_of_the_cations": 0.263, "mean_atom_of_the_channel_faces": {"bonds_to_insulator_anions": 2.188, "bonds_to_insulator_cations": 0.375, "bonds_along_the_face": 0.0, "share_with_under_four_bonds": 0.0}, "largest_force_left_ev_angstrom": 0.245, "quench_ps": 13.8, "structure_from_learned_potential": {"lattice_angstrom": [[11.782, 0.0, 0.0], [0.0, 11.782, 0.0], [0.0, 0.0, 31.075]], "sites_fractional": [["Ga", 0.0009, 0.0013, 0.481], ["In", 0.2954, 0.3093, 0.4782], ["Ga", 0.9808, 0.4838, 0.4792], ["In", 0.2959, 0.7668, 0.4781], ["Ga", 0.4811, 0.0077, 0.4677], ["In", 0.7798, 0.2585, 0.4735], ["Ga", 0.5159, 0.5085, 0.4713], ["In", 0.7143, 0.7251, 0.4757], ["As", 0.1179, 0.381, 0.4288], ["As", 0.3756, 0.1449, 0.4273], ["As", 0.1264, 0.874, 0.4356], ["As", 0.3947, 0.6284, 0.4248], ["As", 0.6274, 0.3726, 0.4275], ["As", 0.8936, 0.1192, 0.4263], ["As", 0.6147, 0.8794, 0.4261], ["As", 0.8791, 0.6249, 0.4322], ["Ga", 0.0058, 0.2522, 0.3802], ["In", 0.2454, 0.0001, 0.3811], ["Ga", 0.0042, 0.7521, 0.3838], ["In", 0.25, 0.5035, 0.3794], ["Ga", 0.5064, 0.2546, 0.3792], ["In", 0.7528, 0.0019, 0.3792], ["Ga", 0.504, 0.7543, 0.3777], ["In", 0.7533, 0.5031, 0.3791], ["As", 0.1151, 0.125, 0.3317], ["As", 0.385, 0.375, 0.3317], ["As", 0.1151, 0.625, 0.3317], ["As", 0.385, 0.875, 0.3317], ["As", 0.6151, 0.125, 0.3317], ["As", 0.885, 0.375, 0.3317], ["As", 0.6151, 0.625, 0.3317], ["As", 0.885, 0.875, 0.3317], ["Ga", 0.0, 0.0, 0.2843], ["In", 0.25, 0.25, 0.2843], ["Ga", 0.0, 0.5, 0.2843], ["In", 0.25, 0.75, 0.2843], ["Ga", 0.5, 0.0, 0.2843], ["In", 0.75, 0.25, 0.2843], ["Ga", 0.5, 0.5, 0.2843], ["In", 0.75, 0.75, 0.2843], ["As", 0.1151, 0.375, 0.237], ["As", 0.385, 0.125, 0.237], ["As", 0.1151, 0.875, 0.237], ["As", 0.385, 0.625, 0.237], ["As", 0.6151, 0.375, 0.237], ["As", 0.885, 0.125, 0.237], ["As", 0.6151, 0.875, 0.237], ["As", 0.885, 0.625, 0.237], ["Ga", 0.0, 0.25, 0.1896], ["In", 0.25, 0.0, 0.1896], ["Ga", 0.0, 0.75, 0.1896], ["In", 0.25, 0.5, 0.1896], ["Ga", 0.5, 0.25, 0.1896], ["In", 0.75, 0.0, 0.1896], ["Ga", 0.5, 0.75, 0.1896], ["In", 0.75, 0.5, 0.1896], ["As", 0.1151, 0.125, 0.1422], ["As", 0.385, 0.375, 0.1422], ["As", 0.1151, 0.625, 0.1422], ["As", 0.385, 0.875, 0.1422], ["As", 0.6151, 0.125, 0.1422], ["As", 0.885, 0.375, 0.1422], ["As", 0.6151, 0.625, 0.1422], ["As", 0.885, 0.875, 0.1422], ["Ga", 0.0021, 0.0001, 0.0946], ["In", 0.2484, 0.2511, 0.0934], ["Ga", 0.0026, 0.5052, 0.0919], ["In", 0.2574, 0.7402, 0.0963], ["Ga", 0.5096, 0.9958, 0.0939], ["In", 0.7554, 0.2443, 0.0944], ["Ga", 0.5025, 0.495, 0.0959], ["In", 0.7484, 0.7579, 0.0937], ["As", 0.1189, 0.3785, 0.0421], ["As", 0.3997, 0.1358, 0.047], ["As", 0.1391, 0.8843, 0.0519], ["As", 0.3786, 0.6059, 0.0492], ["As", 0.6349, 0.3877, 0.0484], ["As", 0.8814, 0.1144, 0.0444], ["As", 0.6249, 0.8829, 0.042], ["As", 0.907, 0.6559, 0.0444], ["Ga", 0.0017, 0.24, 0.0009], ["In", 0.3049, 0.9721, 0.0049], ["Ga", 0.0341, 0.7935, 0.9941], ["In", 0.2677, 0.479, 0.9881], ["Ga", 0.5061, 0.2801, 0.0025], ["In", 0.7965, 0.9732, 0.9843], ["Ga", 0.5049, 0.7331, 0.0088], ["In", 0.7375, 0.5601, 0.0068], ["O", 0.0046, 0.3104, 0.7241], ["O", 0.9644, 0.9996, 0.6042], ["Zr", 0.1867, 0.5122, 0.5558], ["O", 0.9224, 0.6765, 0.7861], ["O", 0.8078, 0.568, 0.9448], ["Zr", 0.6617, 0.1982, 0.9132], ["Zr", 0.5213, 0.1449, 0.7385], ["Mg", 0.7935, 0.7123, 0.9162], ["O", 0.2682, 0.5814, 0.9311], ["O", 0.6794, 0.3661, 0.9389], ["O", 0.3643, 0.3087, 0.867], ["Zr", 0.5936, 0.8973, 0.6516], ["Zr", 0.0144, 0.7996, 0.7486], ["Mg", 0.4467, 0.508, 0.6505], ["Zr", 0.6077, 0.1641, 0.5749], ["O", 0.1999, 0.8966, 0.5945], ["O", 0.5984, 0.9989, 0.7754], ["Zr", 0.7828, 0.326, 0.8175], ["O", 0.6567, 0.7406, 0.6285], ["O", 0.7927, 0.5271, 0.5778], ["Mg", 0.0687, 0.7656, 0.8707], ["O", 0.835, 0.3622, 0.6724], ["Zr", 0.5305, 0.6769, 0.8581], ["O", 0.2451, 0.8007, 0.8723], ["O", 0.1549, 0.3472, 0.8443], ["O", 0.9999, 0.4463, 0.8906], ["Zr", 0.5378, 0.8334, 0.7509], ["Mg", 0.6827, 0.9285, 0.8941], ["O", 0.4549, 0.8038, 0.5829], ["O", 0.8674, 0.8767, 0.7707], ["Mg", 0.7908, 0.3592, 0.5694], ["O", 0.1166, 0.6018, 0.8504], ["O", 0.9484, 0.8233, 0.6915], ["O", 0.0486, 0.4216, 0.5907], ["Zr", 0.658, 0.6306, 0.5765], ["O", 0.6924, 0.7884, 0.5402], ["Zr", 0.8496, 0.8962, 0.5706], ["Zr", 0.8143, 0.7568, 0.6653], ["Zr", 0.9623, 0.5417, 0.8297], ["O", 0.7459, 0.8484, 0.9442], ["O", 0.275, 0.3883, 0.7659], ["Zr", 0.0355, 0.2586, 0.549], ["O", 0.7195, 0.0022, 0.5629], ["Zr", 0.8335, 0.4214, 0.9153], ["O", 0.761, 0.448, 0.7629], ["O", 0.8004, 0.6107, 0.7043], ["Zr", 0.0787, 0.0151, 0.8169], ["Zr", 0.3623, 0.5542, 0.7631], ["Mg", 0.8754, 0.0808, 0.8682], ["O", 0.4464, 0.7287, 0.9059], ["Zr", 0.1753, 0.5632, 0.6653], ["O", 0.6132, 0.5943, 0.506], ["Mg", 0.2395, 0.0425, 0.7434], ["O", 0.776, 0.9485, 0.8403], ["Zr", 0.9058, 0.4685, 0.7225], ["O", 0.1895, 0.357, 0.6637], ["O", 0.0482, 0.1228, 0.5132], ["O", 0.8264, 0.2525, 0.8772], ["O", 0.0754, 0.978, 0.7501], ["O", 0.7743, 0.9297, 0.6428], ["O", 0.7058, 0.1668, 0.6339], ["O", 0.6188, 0.2908, 0.8548], ["Mg", 0.4815, 0.4089, 0.5653], ["O", 0.5893, 0.0647, 0.8827], ["O", 0.9045, 0.701, 0.8668], ["O", 0.5451, 0.0643, 0.5176], ["O", 0.3121, 0.6898, 0.65], ["O", 0.8413, 0.0813, 0.7143], ["O", 0.8815, 0.7385, 0.6036], ["O", 0.2412, 0.9555, 0.9419], ["Zr", 0.4875, 0.386, 0.8349], ["Zr", 0.1411, 0.0342, 0.6275], ["O", 0.4506, 0.8467, 0.6827], ["Zr", 0.0229, 0.3219, 0.6478], ["O", 0.3135, 0.4526, 0.5949], ["O", 0.1498, 0.1741, 0.7776], ["O", 0.5866, 0.6222, 0.9784], ["Zr", 0.0673, 0.2892, 0.9061], ["O", 0.1081, 0.7601, 0.9433], ["Mg", 0.5807, 0.122, 0.8264], ["O", 0.0633, 0.1335, 0.8769], ["O", 0.1328, 0.2053, 0.5999], ["O", 0.6766, 0.7536, 0.8713], ["O", 0.4613, 0.7911, 0.8153], ["O", 0.926, 0.0972, 0.8031], ["O", 0.5232, 0.5504, 0.5945], ["Zr", 0.6662, 0.3367, 0.6623], ["O", 0.3522, 0.5348, 0.8324], ["O", 0.6059, 0.2685, 0.7155], ["O", 0.0253, 0.1366, 0.6679], ["O", 0.0391, 0.506, 0.7658], ["O", 0.2134, 0.3575, 0.9291], ["O", 0.5409, 0.5086, 0.8782], ["O", 0.9737, 0.9317, 0.972], ["Mg", 0.3851, 0.0285, 0.6716], ["O", 0.2981, 0.1068, 0.6295], ["O", 0.7126, 0.1824, 0.7912], ["O", 0.3549, 0.1522, 0.7194], ["O", 0.9457, 0.3588, 0.8096], ["Mg", 0.5538, 0.4869, 0.9412], ["O", 0.0894, 0.1604, 0.9597], ["O", 0.521, 0.4789, 0.7792], ["O", 0.4233, 0.3301, 0.656], ["O", 0.9204, 0.9014, 0.5136], ["Zr", 0.3122, 0.2743, 0.6123], ["O", 0.9094, 0.3597, 0.5088], ["Zr", 0.2926, 0.8408, 0.8116], ["O", 0.0124, 0.5034, 0.671], ["O", 0.9396, 0.3209, 0.9544], ["O", 0.416, 0.4247, 0.5048], ["Mg", 0.3185, 0.329, 0.7065], ["O", 0.6306, 0.3426, 0.5979], ["O", 0.1856, 0.3446, 0.5297], ["Zr", 0.1074, 0.3455, 0.7786], ["Zr", 0.2919, 0.7589, 0.5907], ["Mg", 0.2968, 0.1995, 0.8187], ["Mg", 0.3703, 0.2811, 0.9278], ["O", 0.039, 0.565, 0.5242], ["Zr", 0.2882, 0.7608, 0.9317], ["Zr", 0.6455, 0.5698, 0.7383], ["O", 0.3819, 0.8161, 0.9847], ["O", 0.6701, 0.8281, 0.7089], ["Zr", 0.292, 0.7932, 0.7039], ["O", 0.4241, 0.3962, 0.9705], ["O", 0.4871, 0.6653, 0.7358], ["Zr", 0.801, 0.7769, 0.8196], ["O", 0.1375, 0.7001, 0.7039], ["O", 0.7836, 0.079, 0.9278], ["O", 0.0158, 0.9335, 0.8746], ["O", 0.2699, 0.6684, 0.5347], ["O", 0.1411, 0.6248, 0.6045], ["O", 0.4585, 0.2085, 0.7986], ["Zr", 0.8539, 0.087, 0.6468], ["O", 0.228, 0.9483, 0.6837], ["O", 0.2563, 0.0175, 0.8183], ["O", 0.911, 0.2483, 0.5986], ["O", 0.6648, 0.7102, 0.7853], ["O", 0.5982, 0.4931, 0.6833], ["Zr", 0.7841, 0.0294, 0.7722], ["O", 0.3254, 0.5159, 0.6998], ["O", 0.514, 0.2013, 0.9507], ["O", 0.4427, 0.2426, 0.5711], ["O", 0.4211, 0.8844, 0.4996], ["Zr", 0.2268, 0.4899, 0.8741], ["Mg", 0.0001, 0.1334, 0.7322], ["Zr", 0.0833, 0.0043, 0.9294], ["O", 0.5335, 0.006, 0.6037], ["Zr", 0.5566, 0.9099, 0.5487], ["O", 0.279, 0.707, 0.7669], ["O", 0.5467, 0.0364, 0.69], ["O", 0.714, 0.24, 0.5333], ["Mg", 0.9548, 0.5846, 0.584], ["O", 0.109, 0.8359, 0.8076], ["O", 0.3615, 0.9085, 0.7528], ["O", 0.7993, 0.4815, 0.8531]]}, "structure_after_r2scan": {"lattice_angstrom": [[11.782, 0.0, 0.0], [0.0, 11.782, 0.0], [0.0, 0.0, 31.075]], "sites_fractional": [["Ga", 0.9779, 0.9883, 0.4825], ["In", 0.3247, 0.2741, 0.4948], ["Ga", 0.968, 0.4704, 0.4723], ["In", 0.283, 0.757, 0.4747], ["Ga", 0.4739, 0.9948, 0.4668], ["In", 0.7664, 0.2467, 0.4694], ["Ga", 0.5097, 0.5047, 0.4697], ["In", 0.7091, 0.7235, 0.4767], ["As", 0.1169, 0.363, 0.4316], ["As", 0.3724, 0.1392, 0.4283], ["As", 0.1147, 0.8696, 0.436], ["As", 0.3889, 0.6221, 0.4229], ["As", 0.62, 0.3686, 0.4256], ["As", 0.8895, 0.1114, 0.4249], ["As", 0.6103, 0.8735, 0.4262], ["As", 0.8726, 0.6244, 0.4311], ["Ga", 0.0034, 0.2504, 0.3804], ["In", 0.2395, 0.9956, 0.3822], ["Ga", 0.0001, 0.7489, 0.3828], ["In", 0.2401, 0.4923, 0.3809], ["Ga", 0.5009, 0.2504, 0.3787], ["In", 0.7478, 0.997, 0.3786], ["Ga", 0.4994, 0.7497, 0.3773], ["In", 0.7496, 0.5003, 0.3787], ["As", 0.1151, 0.125, 0.3317], ["As", 0.385, 0.375, 0.3317], ["As", 0.1151, 0.625, 0.3317], ["As", 0.385, 0.875, 0.3317], ["As", 0.6151, 0.125, 0.3317], ["As", 0.885, 0.375, 0.3317], ["As", 0.6151, 0.625, 0.3317], ["As", 0.885, 0.875, 0.3317], ["Ga", 0.0, 0.0, 0.2843], ["In", 0.25, 0.25, 0.2843], ["Ga", 0.0, 0.5, 0.2843], ["In", 0.25, 0.75, 0.2843], ["Ga", 0.5, 0.0, 0.2843], ["In", 0.75, 0.25, 0.2843], ["Ga", 0.5, 0.5, 0.2843], ["In", 0.75, 0.75, 0.2843], ["As", 0.1151, 0.375, 0.237], ["As", 0.385, 0.125, 0.237], ["As", 0.1151, 0.875, 0.237], ["As", 0.385, 0.625, 0.237], ["As", 0.6151, 0.375, 0.237], ["As", 0.885, 0.125, 0.237], ["As", 0.6151, 0.875, 0.237], ["As", 0.885, 0.625, 0.237], ["Ga", 0.0, 0.25, 0.1896], ["In", 0.25, 0.0, 0.1896], ["Ga", 0.0, 0.75, 0.1896], ["In", 0.25, 0.5, 0.1896], ["Ga", 0.5, 0.25, 0.1896], ["In", 0.75, 0.0, 0.1896], ["Ga", 0.5, 0.75, 0.1896], ["In", 0.75, 0.5, 0.1896], ["As", 0.1151, 0.125, 0.1422], ["As", 0.385, 0.375, 0.1422], ["As", 0.1151, 0.625, 0.1422], ["As", 0.385, 0.875, 0.1422], ["As", 0.6151, 0.125, 0.1422], ["As", 0.885, 0.375, 0.1422], ["As", 0.6151, 0.625, 0.1422], ["As", 0.885, 0.875, 0.1422], ["Ga", 0.0024, 0.9995, 0.094], ["In", 0.2465, 0.252, 0.0926], ["Ga", 0.0012, 0.5048, 0.0912], ["In", 0.2565, 0.7408, 0.0954], ["Ga", 0.507, 0.9966, 0.0937], ["In", 0.755, 0.2445, 0.094], ["Ga", 0.4998, 0.4964, 0.0953], ["In", 0.7483, 0.7577, 0.0932], ["As", 0.1136, 0.3755, 0.0409], ["As", 0.3958, 0.1332, 0.0463], ["As", 0.1379, 0.8846, 0.0504], ["As", 0.3738, 0.6026, 0.0477], ["As", 0.6292, 0.3852, 0.0482], ["As", 0.8776, 0.1098, 0.0447], ["As", 0.6183, 0.8798, 0.0419], ["As", 0.9025, 0.6525, 0.0433], ["Ga", 0.9996, 0.2303, 0.0003], ["In", 0.3045, 0.9687, 0.0018], ["Ga", 0.0265, 0.7929, 0.9939], ["In", 0.26, 0.4757, 0.9855], ["Ga", 0.5, 0.2802, 0.0015], ["In", 0.7873, 0.9671, 0.9852], ["Ga", 0.5001, 0.7285, 0.0066], ["In", 0.7304, 0.554, 0.0064], ["O", 0.99, 0.2944, 0.7246], ["O", 0.9333, 0.9722, 0.6054], ["Zr", 0.1693, 0.5076, 0.5488], ["O", 0.9054, 0.6672, 0.7873], ["O", 0.8012, 0.5557, 0.945], ["Zr", 0.6471, 0.1893, 0.9125], ["Zr", 0.4917, 0.1138, 0.7375], ["Mg", 0.7768, 0.7014, 0.9178], ["O", 0.2531, 0.5803, 0.9296], ["O", 0.6679, 0.3591, 0.9383], ["O", 0.3583, 0.2785, 0.8664], ["Zr", 0.5413, 0.8486, 0.6483], ["Zr", 0.9776, 0.8045, 0.7475], ["Mg", 0.4412, 0.4793, 0.6483], ["Zr", 0.6124, 0.133, 0.5742], ["O", 0.1641, 0.8888, 0.5875], ["O", 0.5744, 0.9796, 0.7742], ["Zr", 0.7705, 0.3105, 0.818], ["O", 0.6257, 0.7008, 0.6297], ["O", 0.7775, 0.5082, 0.5737], ["Mg", 0.0483, 0.7575, 0.8704], ["O", 0.8248, 0.3451, 0.6718], ["Zr", 0.521, 0.6689, 0.8517], ["O", 0.2233, 0.7878, 0.8697], ["O", 0.1485, 0.3386, 0.844], ["O", 0.9924, 0.4361, 0.8904], ["Zr", 0.4979, 0.8228, 0.7447], ["Mg", 0.6665, 0.9187, 0.8963], ["O", 0.4256, 0.7978, 0.5904], ["O", 0.8169, 0.8553, 0.7687], ["Mg", 0.7686, 0.3465, 0.5633], ["O", 0.0978, 0.5956, 0.8487], ["O", 0.8923, 0.8461, 0.6883], ["O", 0.0457, 0.4189, 0.5921], ["Zr", 0.6451, 0.6107, 0.5741], ["O", 0.6637, 0.7775, 0.542], ["Zr", 0.8236, 0.8752, 0.5704], ["Zr", 0.7788, 0.7375, 0.6657], ["Zr", 0.9448, 0.5305, 0.829], ["O", 0.7372, 0.839, 0.9461], ["O", 0.2513, 0.377, 0.7585], ["Zr", 0.0154, 0.2562, 0.5449], ["O", 0.6979, 0.9899, 0.5575], ["Zr", 0.8253, 0.408, 0.9156], ["O", 0.752, 0.4249, 0.7629], ["O", 0.7838, 0.594, 0.7051], ["Zr", 0.0643, 0.0072, 0.8171], ["Zr", 0.3436, 0.5357, 0.7575], ["Mg", 0.8641, 0.0664, 0.8716], ["O", 0.4304, 0.7241, 0.8995], ["Zr", 0.1651, 0.5188, 0.6491], ["O", 0.6114, 0.5862, 0.5036], ["Mg", 0.2133, 0.038, 0.7363], ["O", 0.7605, 0.9366, 0.8429], ["Zr", 0.8967, 0.4563, 0.7216], ["O", 0.1674, 0.3323, 0.6592], ["O", 0.0205, 0.1094, 0.5156], ["O", 0.8095, 0.2393, 0.8786], ["O", 0.0497, 0.9736, 0.7485], ["O", 0.7237, 0.8957, 0.6353], ["O", 0.7103, 0.134, 0.6336], ["O", 0.5995, 0.2812, 0.8544], ["Mg", 0.4872, 0.3799, 0.5631], ["O", 0.5744, 0.0562, 0.8829], ["O", 0.8867, 0.6894, 0.8682], ["O", 0.5168, 0.0516, 0.5203], ["O", 0.2496, 0.6857, 0.6486], ["O", 0.8146, 0.0642, 0.7206], ["O", 0.8482, 0.7169, 0.6017], ["O", 0.2401, 0.9524, 0.9389], ["Zr", 0.4673, 0.3763, 0.8344], ["Zr", 0.111, 0.0244, 0.6234], ["O", 0.4149, 0.7861, 0.6856], ["Zr", 0.9933, 0.3004, 0.6452], ["O", 0.2744, 0.4657, 0.6], ["O", 0.1383, 0.1589, 0.779], ["O", 0.5824, 0.6186, 0.976], ["Zr", 0.0629, 0.2796, 0.9059], ["O", 0.0973, 0.7674, 0.942], ["Mg", 0.5547, 0.1171, 0.8274], ["O", 0.057, 0.1244, 0.8771], ["O", 0.0954, 0.1928, 0.5984], ["O", 0.6581, 0.7475, 0.8736], ["O", 0.4397, 0.7816, 0.8098], ["O", 0.9076, 0.0851, 0.8057], ["O", 0.5142, 0.5215, 0.5916], ["Zr", 0.6605, 0.3066, 0.6622], ["O", 0.3307, 0.5143, 0.8284], ["O", 0.5854, 0.221, 0.7078], ["O", 0.9926, 0.1166, 0.6666], ["O", 0.0187, 0.491, 0.767], ["O", 0.2065, 0.3544, 0.9283], ["O", 0.5224, 0.5031, 0.8752], ["O", 0.9656, 0.9325, 0.9735], ["Mg", 0.3633, 0.0375, 0.6603], ["O", 0.2699, 0.0991, 0.6173], ["O", 0.6892, 0.1706, 0.7931], ["O", 0.3334, 0.142, 0.7115], ["O", 0.9344, 0.341, 0.8118], ["Mg", 0.546, 0.4833, 0.9385], ["O", 0.0879, 0.1512, 0.9593], ["O", 0.4993, 0.4432, 0.775], ["O", 0.395, 0.3112, 0.6448], ["O", 0.8928, 0.883, 0.5119], ["Zr", 0.272, 0.267, 0.6033], ["O", 0.8932, 0.349, 0.5027], ["Zr", 0.2674, 0.8245, 0.8089], ["O", 0.0042, 0.4858, 0.6708], ["O", 0.934, 0.3094, 0.9542], ["O", 0.4171, 0.4241, 0.5058], ["Mg", 0.2994, 0.312, 0.7], ["O", 0.6171, 0.3074, 0.5979], ["O", 0.1835, 0.3285, 0.5344], ["Zr", 0.0936, 0.33, 0.7788], ["Zr", 0.2511, 0.7503, 0.589], ["Mg", 0.2803, 0.1732, 0.822], ["Mg", 0.3602, 0.272, 0.9279], ["O", 0.0199, 0.5461, 0.52], ["Zr", 0.2822, 0.7592, 0.9282], ["Zr", 0.6292, 0.5433, 0.7404], ["O", 0.38, 0.8131, 0.9816], ["O", 0.635, 0.7954, 0.7056], ["Zr", 0.241, 0.7875, 0.7019], ["O", 0.4169, 0.393, 0.9689], ["O", 0.4821, 0.6371, 0.7406], ["Zr", 0.7792, 0.7568, 0.8211], ["O", 0.0846, 0.726, 0.7091], ["O", 0.7669, 0.0693, 0.9291], ["O", 0.9994, 0.9267, 0.8753], ["O", 0.2545, 0.6618, 0.5311], ["O", 0.1104, 0.6227, 0.5946], ["O", 0.432, 0.1822, 0.794], ["Zr", 0.8273, 0.0251, 0.6579], ["O", 0.204, 0.9507, 0.6761], ["O", 0.2384, 0.999, 0.8226], ["O", 0.8924, 0.2633, 0.5901], ["O", 0.6513, 0.6609, 0.7953], ["O", 0.5873, 0.4567, 0.6837], ["Zr", 0.7579, 0.0152, 0.7802], ["O", 0.3109, 0.5004, 0.6923], ["O", 0.5032, 0.1938, 0.9517], ["O", 0.398, 0.2409, 0.558], ["O", 0.4094, 0.8695, 0.4985], ["Zr", 0.2067, 0.4874, 0.873], ["Mg", 0.971, 0.124, 0.7327], ["Zr", 0.0779, 0.9924, 0.9288], ["O", 0.5117, 0.9927, 0.6056], ["Zr", 0.5267, 0.8957, 0.5497], ["O", 0.2636, 0.6894, 0.7612], ["O", 0.4968, 0.9795, 0.6935], ["O", 0.6909, 0.2274, 0.528], ["Mg", 0.9381, 0.5711, 0.5811], ["O", 0.0833, 0.8286, 0.8048], ["O", 0.3202, 0.902, 0.7495], ["O", 0.787, 0.4657, 0.8539]]}, "definitions": "The barrier for holes is the channel's valence edge less the insulator's, and that for electrons is the insulator's conduction edge less the channel's. By our own rule, the glass's valence edge passes over one filled level for every 20 anions, which in oxides usually puts it 0.2 to 0.7 eV under the highest, and with nitrogen can put it further. Its conduction edge passes over up to as many empty levels that are spread over fewer than ten atoms.", "run_times": ["r²SCAN and HSE06 on the channel's crystal in our DFT code (8 atoms): 279 s on 16 vCPUs (AMD EPYC).", "melt, quench and vibrations of the glass with PET-MAD, 6 runs (108 atoms): 1,157 to 1,258 s each on 4 vCPUs (Intel Xeon).", "r²SCAN relaxation of the glass in our DFT code, 6 runs (108 atoms): 94 to 515 s each on 16 vCPUs (AMD EPYC, Intel Xeon).", "levels of the glass in our DFT code, once with HSE06 and twice with dielectric-dependent PBE0, 6 runs (108 atoms): 250 to 481 s each on 16 vCPUs (AMD EPYC).", "melt and quench of the insulator on the channel with PET-MAD, 10 runs (243 atoms): 586 to 1,120 s each on 16 vCPUs (Intel Xeon).", "r²SCAN relaxation of the stack in our DFT code, 10 runs (243 atoms): 229 to 443 s each on 16 vCPUs (AMD EPYC, Intel Xeon)."]}